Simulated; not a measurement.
{"formula": "MoSe2", "space_group": "P6_3/mmc", "property": "the electronic and static permittivities, Born charges and optical vibrations at Γ", "method": {"name": "the dielectric response, starting from the crystal as relaxed in HSEsol", "program": "our DFT code", "run_in": "HSEsol", "as_run": ["Our DFT code calculated the response to a field and the vibrations at Γ by perturbation theory in HSEsol, for the relaxed crystal."], "by_quantity": ["birefringence: HSEsol, of the electrons alone, at long wavelengths; in size", "refractive index: HSEsol, of the electrons alone, at long wavelengths"], "in_general": "Perturbation theory gives the electronic permittivity and, except in most magnets, the Born charges. Where it can't take the ground state's functional, another stands in. Harmonic vibrations give the ions' part. Against measurements, r²SCAN's electronic permittivity was typically 5% off (HSE06's 2%), at worst 31% high or 66% low, and the top frequency 3%. Across 120 crystals, r²SCAN's static permittivity was typically 4% off below 20, and 21% above. Our DFT code gives the electrons' response and force constants. A repeat uses VASP. Our own scripts take slopes where runs give only forces or Berry phases, impose symmetry and sum rules, find the modes, and apply Gonze and Lee's formulas."}, "notes": ["Our DFT code calculated the response to a field and the vibrations at Γ by perturbation theory in HSEsol, for the relaxed crystal."], "structure": {"cell": {"a": 3.252, "c": 13.296}, "sites": [["Mo", "2c", "1/3", "2/3", 0.25], ["Se", "4f", "1/3", "2/3", 0.6261]], "relaxed_in": "HSEsol", "starting_structure": "a calculated one from the Materials Project"}, "values": {"electronic_permittivity": 11.92, "static_permittivity": 12.3, "refractive_index": 3.453, "birefringence": 1.386, "lowest_optical_vibration_at_Γ_in_cm⁻¹": 21, "highest_vibration_at_Γ_without_the_longitudinal_shift_in_cm⁻¹": 375, "highest_vibration_at_Γ_with_the_longitudinal_shift_in_cm⁻¹": 375}, "notes_on_the_results": {"notes": ["Electronic permittivity ε∞, with the ions held: 14.84 in the plane of a and b and 6.08 along c, with a mean of 11.92. Well below the gap and above the vibrations, the mean gives a refractive index of 3.453, and the birefringence is 1.386, with the lower index for a field along c.", "Born charges in e, as means over directions: Mo −1.54 (principal values −1.92, −1.92 and −0.78), Se +0.77 (principal values +0.39, +0.96 and +0.96).", "Static permittivity, with the ions free and the cell held: 15.4 in the plane of a and b and 6.14 along c, with a mean of 12.3. Of the 0.38 that the ions add to the mean, 0.36 comes from the vibration at 303 cm⁻¹ (kinetic energy 62% Mo and 38% Se). The polar vibrations' mean frequency, weighted by what each adds and taken over inverse squares, is 306 cm⁻¹.", "Optical vibrations at Γ, without the longitudinal shift, in cm⁻¹: 21 (×2), 28, 177 (×2), 178 (×2), 254, 256, 303 (×2), 303* (×2), 373*, 375. Those marked * are infrared-active. The lowest one's kinetic energy is 62% Se and 38% Mo, and the highest one's 62% Mo and 38% Se. With the field that a long polar wave brings, the highest frequency in any direction is 375 cm⁻¹."]}, "run_times": {"this_calculation": ["Our DFT code, HSEsol DFPT Γ-point phonons with their ground state (6 atoms, 128 k-points): 6.2 min on 16 vCPUs (Intel Xeon).", "Our DFT code, HSEsol single point (6 atoms, 72 k-points): 36 s on 16 vCPUs (Intel Xeon).", "Our DFT code, HSEsol DFPT permittivity and Born charges with their ground state (6 atoms, 72 k-points, 128-point k-mesh for the field's response in a reduced basis, 16-point k-mesh for the exact exchange in that response): 21 min on 16 vCPUs (Intel Xeon).", "Together these used 7.4 vCPU-hours."]}}